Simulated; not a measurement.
{"formula": "ZrIn3", "space_group": "I4/mmm", "property": "dilute substitutional solute", "of": {"solute": "Ge"}, "method": {"name": "r²SCAN supercell, relaxed in a fixed cell and corrected for its strain", "program": "our DFT code", "known_error": "In pure non-magnetic metals, plain r²SCAN missed 22 measured heats of solution by 0.13 eV on average and up to 0.5, 32 changes of volume by 0.6 Å³ and up to 3.8, with transition metals' the worst, and 18 bindings with a vacancy by 0.07 eV and up to 0.2, and all three heats at saturation were 0.3 to 0.7 eV too high; no compound was checked."}, "notes": ["One atom of Ge took the place of one of In or Zr in a supercell of 48 atoms that repeats every 10.3 Å, and the atoms were relaxed in the fixed cell. Each of three unlike sites was calculated.", "An element's sites are numbered in the order in which the structure lists them."], "caution": "Some of these results are doubtful; see the notes after them.", "structure": {"cell": {"a": 4.255, "c": 9.888}, "sites": [["Zr", "2a", 0, 0, 0], ["In", "2b", 0, 0, 0.5], ["In", "4d", 0, 0.5, 0.25]], "relaxed_in": "r²SCAN", "starting_structure": "a calculated one from the Materials Project"}, "values": {"replaces": "In", "site": ["In", "2b", 0, 0, 0.5], "heat_of_solution_from_its_element_eV": -0.36, "chemical_potential_of_the_replaced_atom_for_that_heat_from_its_element_eV": -0.13, "heat_of_solution_at_saturation_eV": 0.36, "change_of_volume_Å3_per_solute_atom": -6.9}, "ground_state": {"method": "r²SCAN", "program": "our DFT code", "energy_above_hull_meV_per_atom": 0, "magnetic_order": "none"}, "repeats": [{"of": "a solute", "report": ["Ge as a solute, by VASP in r²SCAN, with the atoms where our DFT code left them, and our DFT code's values in brackets: its heat of solution is −0.37 eV (−0.36), its heat at saturation is 0.34 eV (0.36) and it changes the volume by −7.1 Å³ (−6.9).", "Only the sites that gave those values were repeated. The repeat keeps the first calculation's atoms and supercell, so it doesn't show whether a lower form was missed, or test the supercell's size. It takes the first calculation's corrections for finer k-points and for the cell's swelling, its bulk modulus, and its chemical potentials as counted from the elements."], "run_times": {"this_calculation": ["Our DFT code, r²SCAN single point (4 atoms, 216 k-points): 10 s on 4 vCPUs (AMD EPYC)."]}}], "notes_on_the_results": {"notes": ["Its heat of solution on In1 is −0.36 eV, counted from Ge (space group Fd-3m), so dissolving it gives off heat. That is for the growth of the host that favours the solute most, with a chemical potential, counted from the element at 0 K, of −0.13 eV for In, in equilibrium with solid Zr₂In₅ (structure by analogy). The heat would be 0.19 eV on In2 and 1.55 eV on Zr, in the growth that favours each. So those differences needn't be site preferences. The Ge prefers the site of In1 to that of Zr by 2.12 eV where the host is grown poorest in In, and the site of In1 to that of Zr by 1.84 eV where it is poorest in Zr. At saturation the heat on In1 is 0.36 eV, with chemical potentials, counted from the elements at 0 K, of −0.64 eV for Ge and −0.07 eV for In, in equilibrium with solid ZrIn₆ from our own calculations and solid Zr₅Ge₄ from the Materials Project. That heat depends on how stable solid ZrIn₆ really is, for which only a predicted structure was used. The higher the heat at saturation, the less dissolves.", "With the Ge on In1, relaxing moves the nearest atoms: 4 Zr by 0.19 Å inwards; 8 In by 0.03 Å outwards. The Ge stays on the site, and as nearest neighbours has 4 Zr at 2.81 Å and 8 In at 3.29 Å. By the cell's stress and the host's bulk modulus, each atom of Ge would shrink the crystal by 6.9 Å³, or 31% of a mean atom's volume. This state has no moments, and no run started with one on the solute.", "On In2 the Ge would change the volume by −6.5 Å³, and has 8 In at 2.96 to 3.31 Å and 4 Zr at 3.19 Å. On Zr it would change the volume by +9.8 Å³, ends 0.69 Å off the site, and has 4 In at 2.73 to 2.96 Å.", "No site between the atoms was calculated. Each cell was relaxed again after the Ge had been pushed 0.3 Å off its place, so that no symmetry could hold it. That lowered the cell's energy by 0.11 eV for the lone Ge on Zr, and the results above are for that form. A lower form may still have been missed. Zero-point motion and the entropy of vibrations are left out.", "The remaining notes are on the crystal's structure and ground state.", "Only estimates put some other structures of this formula higher, so one may still be lower. They rest partly on a stored DFT result in ABINIT's r²SCAN, shifted by a fit to the scale of our DFT code's r²SCAN, and partly on a structure that a learned potential relaxed, and DFT didn't."]}, "run_times": {"this_property": ["Our DFT code, r²SCAN single point, 11 runs: from 19 s (4 atoms, 1,800 k-points) to 5.4 min (48 atoms, 150 k-points) on 16 vCPUs (AMD EPYC), summing to 19 min.", "Our DFT code, r²SCAN relaxation in a fixed cell, 10 runs (48 atoms, 18 k-points): from 29 s (4 steps) to 79 s (8 steps) on 16 vCPUs (AMD EPYC), summing to 7.8 min.", "Its runs, timed or not, include those on the perfect crystal, but not any shared ones behind its elements' energies and its competing phases."]}}